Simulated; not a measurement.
{"formula": "Sc3Ni8Pt", "space_group": "R3m", "property": "plasma frequency and Fermi velocity", "method": {"name": "r²SCAN", "program": "The DFT code and BoltzTraP2 26.3.1", "known_error": "In our tests on 28 metals, its plasma frequencies missed the measured ones by 13% in the median and were mostly too high, most of all in the magnets Fe and FeSn, at 1.7 and 2.6 times the measured."}, "notes": ["BoltzTraP2 interpolated the bands from 396 irreducible k-points. The sums over the Fermi surface are at 300 K, without spin–orbit coupling. The plasma frequency is Drude's, unscreened. All electrons are taken to have one mean free path λ, which isn't calculated. Correlations that make electrons heavier are left out.", "These are the figures of the magnetic order that is given, and can change much with that order."], "caution": "The crystal's structure or ground state is in some doubt; see the notes after the results.", "structure": {"cell": {"a": 4.788, "c": 23.593}, "sites": [["Sc", "3a", 0, 0, 0], ["Sc", "3a", 0, 0, 0.1315], ["Sc", "3a", 0, 0, 0.5172], ["Ni", "3a", 0, 0, 0.3199], ["Ni", "3a", 0, 0, 0.8197], ["Ni", "9b", 0.1672, 0.8328, 0.4033], ["Ni", "9b", 0.1683, 0.8317, 0.9025], ["Pt", "3a", 0, 0, 0.636]], "relaxed_in": "r²SCAN", "starting_structure": "a calculated one from the Alexandria database"}, "values": {"plasma_frequency_eV": 2.36, "rms_fermi_velocity_1e5_m_per_s": 2.06, "resistivity_times_mean_free_path_1e-16_ohm_m2": 21.1, "lowest_plasma_frequency_eV": 1.93, "highest_plasma_frequency_eV": 2.55, "resistivity_times_mean_free_path_along_best_axis_1e-16_ohm_m2": 18.2, "resistivity_times_mean_free_path_along_worst_axis_1e-16_ohm_m2": 31.1, "spin_polarisation_of_current_percent": 17}, "ground_state": {"method": "r²SCAN", "program": "dft", "energy_above_hull_meV_per_atom": 3, "magnetic_order": "ferromagnetic", "kind_of_order_is_decided_in_this_method": false}, "notes_on_the_results": {"notes": ["The plasma frequency is 2.55 eV in the ab plane and 1.93 along c, with a root mean square of 2.36.", "The resistivity times λ is 18.2 × 10⁻¹⁶ Ω m² in the ab plane and 31.1 along c, with a harmonic mean of 21.1.", "The mean plasma frequency is 1.80 eV for the majority spin and 1.52 eV for the minority spin, which add in squares. In these sums the two spins have 0.21 and 0.44 states per eV and atom, with root-mean-square velocities of 2.77 and 1.61 × 10⁵ m/s. With one relaxation time, the current's spin polarisation is 17%, in favour of the majority spin.", "The remaining notes are on the crystal's structure and ground state.", "The magnetic order is undecided, since the lowest states are too close to rank with confidence. DFT often gives a metal weak moments that the real one lacks, so this one's may not be real."]}, "run_times": {"this_property": ["r²SCAN single point with band energies, 5 runs (12 atoms, 784 k-points, spin-polarised): from 43 s (bands at 144 k-points) to 76 s (bands at 320 k-points) on 16 vCPUs (AMD EPYC), summing to 5.1 min.", "BoltzTraP2, band interpolation and Boltzmann transport, 3 runs (12 atoms, 17 bands): from 6 s (58 irreducible k-points) to 7 s (396 irreducible k-points) on 4 vCPUs (AMD EPYC), summing to 20 s.", "Together these used 83 vCPU-minutes."]}}